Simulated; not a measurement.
{"formula": "CsRbRe2O8", "space_group": "R-3m", "property": "orbital make-up of the electronic states", "method": {"name": "r²SCAN, with Löwdin's projections of the states", "program": "our DFT code", "known_error": "In our tests on 61 crystals, our DFT code and VASP agreed within 0.05 eV on a centre and 1 point on a share nine times in ten, but another choice of orbitals often changes a share by 10 to 60% of itself, and typically moves a centre by 0.1 eV, or by 0.3 for an early metal's d and 0.7 for a metal's p."}, "notes": ["Our DFT code projects the states on free atoms' orbitals, made orthogonal by Löwdin's method, and our own script averages over energy, so counts and shares are approximate.", "A shell's centre is the mean energy of the middle 80% of its filled states, over all its element's atoms, and its marks are the means around their 10% and 90% points. Its count includes its share of the bonds, so a formally empty shell has one too.", "What a shell has below the lowest energy that is counted, as in the 2s bands of N, O and F, is left out, so its count can be short.", "Energies are from the valence-band top, and states are counted down to −12 eV, or −17 for Cs 5p and Rb 4p. A shell may have gaps between its marks, so its centre is a mean and needn't be a level. Weight in a distant band can pull a mark far out, and the centre too.", "The shares of the highest filled and the lowest empty state are means over any states that are degenerate with them. Those within 0.3 eV can differ, since a flatter band nearby can outweigh that state.", "The rest of the states lies in shells that aren't named, such as most elements' outer s, or in no orbital, as between the atoms. Most metals' empty p shells aren't projected on, so their neighbours' counts and shares take in part of that weight.", "The empty d shell of Cs isn't projected on, so the other atoms' shares take in part of that weight.", "These states are calculated without spin–orbit coupling, which would split Cs 5p, Rb 4p and Re 5d.", "The remaining notes are on the crystal's structure and ground state.", "The gap in r²SCAN is typically 20 to 30% too narrow, by our tests."], "structure": {"cell": {"a": 6.234, "c": 21.592}, "sites": [["Cs", "3a", 0, 0, 0], ["Rb", "3b", 0, 0, 0.5], ["Re", "6c", 0, 0, 0.2351], ["O", "6c", 0, 0, 0.1547], ["O", "18h", 0.1508, 0.8492, 0.2619]], "relaxed_in": "r²SCAN", "starting_structure": "a calculated one from the Alexandria database"}, "values": {"filled_shells": {"Cs 5p": {"electrons_per_atom": 6.0, "centre_eV": -5.15, "lower_mark_eV": -5.3, "upper_mark_eV": -4.2}, "Rb 4p": {"electrons_per_atom": 6.0, "centre_eV": -7.46, "lower_mark_eV": -7.5, "upper_mark_eV": -6.9}, "Re 5d": {"electrons_per_atom": 3.9, "centre_eV": -3.7, "lower_mark_eV": -4.1, "upper_mark_eV": -3.5}, "O 2p": {"electrons_per_atom": 4.7, "centre_eV": -1.55, "lower_mark_eV": -3.8, "upper_mark_eV": -0.2}}, "shares_within_0.3_eV_of_the_valence_band_top_percent": {"O 2p": 98, "the rest": 2}, "shares_within_0.3_eV_of_the_conduction_band_bottom_percent": {"Re 5d": 49, "O 2p": 46, "the rest": 5}, "shares_of_the_highest_filled_state_percent": {"O 2p": 98, "the rest": 2}, "shares_of_the_lowest_empty_state_percent": {"Re 5d": 49, "O 2p": 41, "the rest": 10}}, "ground_state": {"method": "r²SCAN", "program": "our DFT code", "energy_above_hull_meV_per_atom": 26, "magnetic_order": "none"}, "notes_on_the_results": {"notes": ["The highest energy at which Cs 5p holds most of the states is −5.08 eV, and the next band begins 1.00 eV above that. The highest energy at which Rb 4p holds most of the states is −7.28 eV, and the next band begins 2.00 eV above that.", "The remaining notes are on the crystal's structure and ground state.", "The crystal's relaxation began in space group C2/m with 12 atoms in the primitive cell, and ended within 0.03 Å of the higher symmetry of space group R-3m."]}, "run_times": {"this_property": ["Our DFT code, r²SCAN single point with density of states (12 atoms, 100 k-points, 1,152-point k-mesh for the density of states): 40 s on 16 vCPUs (Intel Xeon)."]}}